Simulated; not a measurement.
{"formula": "SrY2O4", "space_group": "Pnma", "property": "quasiparticle band gap", "method": {"name": "G₀W₀ from r²SCAN, without phonons or spin–orbit coupling, but for the values that name the coupling", "program": "dft", "known_error": "In our tests on 25 oxides such as SnO₂, CaO and LaAlO₃, G₀W₀ from r²SCAN missed 12 measured band gaps by 0.4 eV on average, either way, and lay 0.3 above 13 edges of absorption."}, "notes": ["For the gap with spin–orbit coupling, each band edge is moved as the coupling moves it in r²SCAN.", "Excitons absorb light below this gap: by some tens of meV in a covalent semiconductor, by up to several tenths of an eV in an oxide, and by 1 to 4 eV where molecular ions or separate groups, such as NO₂⁻ or VO₄³⁻, hold them.", "The DFT code gives the quasiparticle levels, and our own scripts extrapolate them in plane waves and k-points and interpolate them onto a denser mesh of k-points."], "structure": {"cell": {"a": 10.072, "b": 3.409, "c": 11.92}, "sites": [["Sr", "4c", 0.2472, 0.25, 0.1496], ["Y", "4c", 0.0769, 0.25, 0.3879], ["Y", "4c", 0.0771, 0.25, 0.8895], ["O", "4c", 0.075, 0.25, 0.5773], ["O", "4c", 0.2886, 0.25, 0.8249], ["O", "4c", 0.3742, 0.25, 0.5199], ["O", "4c", 0.4853, 0.25, 0.2839]], "relaxed_in": "r²SCAN", "starting_structure": "a measured one from the Crystallography Open Database"}, "values": {"band_gap_eV": 6.07, "gap_type": "direct", "valence_top_at": "Γ", "conduction_bottom_at": "Γ", "least_direct_gap_eV": 6.07, "numerical_error_eV": 0.1, "quasiparticle_weight_at_valence_top": 0.77, "quasiparticle_weight_at_conduction_bottom": 0.84, "gap_between_the_same_states_in_r²SCAN_eV": 4.29, "gap_between_the_same_states_with_bare_exchange_eV": 14.0, "band_gap_with_spin_orbit_eV": 6.07, "least_direct_gap_with_spin_orbit_eV": 6.07}, "measured": ["Measured: band gap 6.1 eV (vacuum-ultraviolet reflectance)."], "ground_state": {"method": "r²SCAN", "program": "dft", "energy_above_hull_meV_per_atom": 0, "band_gap_eV": 4.29, "magnetic_order": "none"}, "notes_on_the_results": {"notes": ["On 12 k-points, with the screening and the empty bands cut off at 100 eV, G₀W₀'s gap is an unconverged 5.54 eV. Extrapolating the mesh, from 8 and 12 points, changes that by 0.00 eV. Extrapolating the basis, by runs with harder PAW files and cutoffs of up to 260 eV on a coarser mesh, and by a remainder that is fitted to higher cutoffs in small cells, changes it by +0.53 eV. The numerical error is about ±0.10 eV, mostly from the basis.", "Spin–orbit coupling changes r²SCAN's gap by under 0.02 eV."]}, "run_times": {"this_property": ["G₀W₀@r²SCAN quasiparticle energies with their ground state, 3 runs (28 atoms): from 35 s (8 k-points, 1,041 bands, 100 eV screening cutoff) to 62 s (12 k-points, 1,041 bands, 100 eV screening cutoff) on 16 vCPUs (AMD EPYC), summing to 2.4 min.", "G₀W₀@r²SCAN quasiparticle energies with their ground state, 2 runs (28 atoms, 3 k-points): 55 s (1,041 bands, 100 eV screening cutoff) and 63 s (1,112 bands, 105 eV screening cutoff) on 4 vCPUs.", "G₀W₀@r²SCAN quasiparticle energies with their ground state (28 atoms, 3 k-points, 4,009 bands, 260 eV screening cutoff): 3.1 min on 60 vCPUs (Intel Xeon).", "r²SCAN single point with band energies (28 atoms, 24 k-points, bands at 5 k-points): 21 s on 4 vCPUs (AMD EPYC).", "r²SCAN+SOC single point with band energies (28 atoms, 24 k-points, with a search for the band edges over many further k-points): 63 s on 16 vCPUs (AMD EPYC).", "Together these used 4.2 vCPU-hours."]}}